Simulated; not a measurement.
{"formula": "NiPt9Ga2", "space_group": "P4/mmm", "property": "electric field gradients and quadrupole couplings", "method": {"name": "r²SCAN", "program": "our DFT code", "known_error": "In our tests on 74 crystals, none a known magnet or with a U, 83 quadrupole couplings lay typically 10% from the measured ones, but small ones can be far off, and in four salts with nearly degenerate d orbitals Fe's Mössbauer splittings were mostly 1.6 to 3 times too large."}, "notes": ["The gradients are for atoms at rest. Vzz is the tensor's principal value of largest size. A coupling is the size of eQVzz/h, for the isotope's tabulated quadrupole moment Q (Stone, IAEA, INDC(NDS)-0833, 2021). A site's number counts its element's sites in the structure's order. The gradients are calculated with harder PAW data than usual, which can change the gradients at elements other than Pt by about a tenth.", "Spin–orbit coupling is left out, which can move the gradients at and beside Pt. In our tests it moved some heavy elements' by next to nothing, and Bi's in Bi₂Se₃ by over half.", "The gradient at Ni is less sure than the known error says. In our repeats of gradients over 0.3 × 10²¹ V/m² that passed our other checks, our DFT code's and VASP's sizes differed by over a quarter at 17 of 48 sites of Ni and 12 of 44 of Ir, against 4% of all others.", "The remaining notes are on the crystal's structure and ground state.", "r²SCAN can give a metal moments that are too large, or that the real one lacks, and can choose the wrong order."], "caution": "Some of these results are doubtful; see the notes after them.", "structure": {"cell": {"a": 3.897, "c": 11.654}, "sites": [["Ni", "1a", 0, 0, 0], ["Pt", "1c", 0.5, 0.5, 0], ["Pt", "2e", 0, 0.5, 0.5], ["Pt", "2h", 0.5, 0.5, 0.3321], ["Pt", "4i", 0, 0.5, 0.1639], ["Ga", "2g", 0, 0, 0.3314]], "relaxed_in": "r²SCAN", "starting_structure": "a calculated one from the Alexandria database"}, "values": {"sites": {"Ni": {"Vzz_1e21_V_per_m2": -5.91, "asymmetry": 0.76, "isotope": "61Ni", "quadrupole_coupling_size_MHz": 23.2, "highest_NQR_line_MHz": 12.6}, "Ga": {"Vzz_1e21_V_per_m2": 0.21, "asymmetry": 0.65, "isotope": "69Ga", "quadrupole_coupling_size_MHz": 0.877, "highest_NQR_line_MHz": 0.469}}}, "ground_state": {"method": "r²SCAN", "program": "our DFT code", "energy_above_hull_meV_per_atom": 40, "magnetic_order": "antiferromagnetic"}, "notes_on_the_results": {"notes": ["By Löwdin's projections, Pt2's d orbitals hold 8.95 electrons, and dxy + dx²−y² − (dxz + dyz)/2 − dz² is +0.05, with z along the axis of Vzz; Pt3's d orbitals hold 8.96 electrons, and dxy + dx²−y² − (dxz + dyz)/2 − dz² is +0.05, with z along the axis of Vzz; Pt4's d orbitals hold 8.97 electrons, and dxy + dx²−y² − (dxz + dyz)/2 − dz² is +0.05, with z along the axis of Vzz. These counts move charge from anions to cations, so they compare only between sites with like neighbours, and to about 0.03 electron. A positive imbalance makes Vzz more positive, but uneven p orbitals, which aren't counted, often outweigh it.", "The gradient at Pt1, Pt2, Pt3 and Pt4 is what is left of large parts that cancel. In our repeats of gradients over 0.3 × 10²¹ V/m² that passed our other checks, our DFT code's and VASP's sizes differed by over a quarter at 3 of 36 sites of Pd and 12 of 55 of Pt.", "At Ni and Ga, a coarser mesh of k-points may change the gradient by up to a quarter, or by 0.04 × 10²¹ V/m² where it is small.", "The gradients are those of the magnetic state, whose order, uneven filling of the orbitals or slight distortion can give a site a gradient or an asymmetry that the structure's symmetry forbids. Where it makes a site's atoms differ, the largest is given. Vzz runs from −12.3 to −10.9 at Pt4. An NQR line leaves out the hyperfine field of that order, which would split it.", "The remaining notes are on the crystal's structure and ground state.", "In its magnetic order, a distortion strains the crystal by up to 0.3% and shifts atoms by up to 0.02 Å, which is averaged out in the structure that is given."]}, "run_times": {"this_property": ["Our DFT code, r²SCAN single point with electric field gradients, 2 runs (24 atoms, spin-polarised, 800 eV cutoff): 13 min (270 k-points) and 48 min (528 k-points) on 16 vCPUs (AMD EPYC).", "Our DFT code, r²SCAN single point (24 atoms, 270 k-points, spin-polarised): 5.3 min on 16 vCPUs (AMD EPYC).", "Together these used 18 vCPU-hours."]}}